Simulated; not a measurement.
{"formula": "SrCu6Si4", "space_group": "P-6m2", "property": "orbital make-up of the electronic states", "method": {"name": "r²SCAN, with Löwdin's projections of the states", "program": "our DFT code", "known_error": "In our tests on 61 crystals, our DFT code and VASP agreed within 0.05 eV on a centre and 1 point on a share nine times in ten, but another choice of orbitals often changes a share by 10 to 60% of itself, and typically moves a centre by 0.1 eV, or by 0.3 for an early metal's d and 0.7 for a metal's p."}, "notes": ["Our DFT code projects the states on free atoms' orbitals, made orthogonal by Löwdin's method, and our own script averages over energy, so counts and shares are approximate.", "A shell's centre is the mean energy of the middle 80% of its filled states, over all its element's atoms, and its marks are the means around their 10% and 90% points. Its count includes its share of the bonds, so a formally empty shell has one too.", "Energies are from the Fermi level, and states are counted down to −12 eV, or −17 for Si 3p. A shell may have gaps between its marks, so its centre is a mean and needn't be a level. Weight in a distant band can pull a mark far out, and the centre too.", "Densities of states are of both spins, and are converged to about 5%, except beside narrow peaks and in dips. Those at the Fermi level are averaged over about 0.1 eV, so beside a steep edge they take in its tail.", "The rest of the states lies in shells that aren't named, such as most elements' outer s, or in no orbital, as between the atoms. Most metals' empty p shells aren't projected on, so their neighbours' counts and shares take in part of that weight.", "The empty d shell of Sr is projected on for the shares, and not for the counts.", "The d shell of Sr is wide enough to take in part of the neighbours' states, so its weight at the Fermi level can be too high."], "structure": {"cell": {"a": 6.793, "c": 3.946}, "sites": [["Sr", "1a", 0, 0, 0], ["Cu", "3j", 0.5373, 0.4627, 0], ["Cu", "3k", 0.2092, 0.7908, 0.5], ["Si", "1c", "1/3", "2/3", 0], ["Si", "3k", 0.7962, 0.2038, 0.5]], "relaxed_in": "r²SCAN", "starting_structure": "a calculated one from the Alexandria database"}, "values": {"filled_shells": {"Cu 3d": {"electrons_per_atom": 9.7, "centre_eV": -3.81, "lower_mark_eV": -5.1, "upper_mark_eV": -2.7}, "Si 3p": {"electrons_per_atom": 3.4, "centre_eV": -3.89, "lower_mark_eV": -7.6, "upper_mark_eV": -0.7}}, "states_at_the_fermi_level_per_eV_per_atom": 0.32, "mean_states_per_eV_per_atom_in_ranges_from_the_fermi_level": {"−1.5 to 0 eV": 0.36, "−0.3 to 0 eV": 0.32, "0 to 0.3 eV": 0.28, "0 to 1.5 eV": 0.29}, "shares_at_the_fermi_level_percent": {"Si 3p": 50, "Cu 3d": 22, "Sr 4d": 8, "the rest": 20}, "states_at_the_fermi_level_per_eV_per_atom_of_its_element": {"Sr 4d": 0.27, "Cu 3d": 0.13, "Si 3p": 0.44}}, "ground_state": {"method": "r²SCAN", "program": "our DFT code", "energy_above_hull_meV_per_atom": 129, "magnetic_order": "none"}, "notes_on_the_results": {"notes": ["Within 1.5 eV of the Fermi level the density of states, per eV and atom and averaged over about 0.1 eV, is highest (0.46) at −1.00 eV. Within 1.5 eV of the Fermi level it is lowest (0.21) at the upper end of that range."]}, "run_times": {"this_property": ["Our DFT code, r²SCAN single point with density of states, 2 runs (11 atoms, 324 k-points, 2,057-point k-mesh for the density of states): 15 s each on 16 vCPUs (AMD EPYC).", "Of these, the runs added for the analysis of the shells (methods run: r²SCAN) used 4.0 vCPU-minutes.", "Of these, the runs added for the analysis of the Fermi level (methods run: r²SCAN) used 4.0 vCPU-minutes.", "A calculation may also rest on runs that weren't added for it."]}}